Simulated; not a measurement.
{"formula": "LiSrBS3", "space_group": "Pnma", "property": "Seebeck coefficient against doping and temperature", "of": {"carriers": "holes"}, "method": {"name": "Boltzmann equation at a constant relaxation time, on HSE06's bands with spin–orbit coupling, as our own script fitted them to its levels and r²SCAN's", "program": "The DFT code and BoltzTraP2 26.3.1", "known_error": "In our only tests with gaps over 1 eV in r²SCAN, on three oxides and TiCoSb, whose gaps reach 2.2 eV, it fell short of all 14 measured coefficients, typically by a third. Our checks add no k-points between the lines that a note describes, so a value can occasionally be off by several times what they show, above all where many bands cross near an edge, as in a supercell."}, "notes": ["Each mass is that of one parabolic band with as many holes and the same conductivity or Seebeck coefficient.", "While one sign of carrier conducts, the coefficient depends on how the relaxation time changes with energy, and not on its length. The second set of values has scattering in proportion to the density of states, which in doped crystals missed measurements by more, nearly always falling short, and sometimes had the wrong sign.", "The highest power factor is sought among the dopings of 10¹⁷ to 10²¹ per cm³ that give the coefficient the carriers' own sign, and leave the Fermi level within 0.5 eV of the gap.", "Doping only moves the Fermi level in the static crystal's bands, which is crude at 10²¹ per cm³. Phonon drag and polarons are left out, and whether the crystal can be so doped or so heated isn't calculated.", "The remaining notes are on the crystal's structure and ground state.", "The gap in r²SCAN is typically 20 to 30% too narrow, by our tests."], "caution": "Some of these results are doubtful; see the notes after them.", "values": {"net_doping_per_cm3": [1e+18, 1e+19, 1e+20, 1e+21], "seebeck_coefficient_microvolt_per_K": {"300 K": [668, 470, 279, 112], "600 K": [747, 549, 351, 157], "900 K": [776, 578, 379, 179]}, "seebeck_coefficient_with_scattering_by_density_of_states_microvolt_per_K": {"300 K": [587, 390, 203, 94], "600 K": [717, 519, 325, 158], "900 K": [768, 569, 372, 182]}, "seebeck_coefficient_by_axis_microvolt_per_K": {"a": {"300 K": [608, 410, 217, 39], "600 K": [676, 478, 280, 83], "900 K": [722, 524, 326, 136]}, "b": {"300 K": [682, 484, 292, 122], "600 K": [758, 559, 361, 164], "900 K": [782, 583, 385, 183]}, "c": {"300 K": [632, 434, 240, 49], "600 K": [685, 486, 287, 80], "900 K": [718, 519, 321, 122]}}, "conductivity_over_relaxation_time_1e18_per_ohm_m_s": {"300 K": [0.018, 0.18, 1.8, 15], "600 K": [0.015, 0.15, 1.5, 14], "900 K": [0.013, 0.13, 1.3, 12]}, "conductivity_over_relaxation_time_by_axis_1e18_per_ohm_m_s": {"a": {"300 K": [0.007, 0.07, 0.63, 3.1], "600 K": [0.0033, 0.033, 0.32, 2.0], "900 K": [0.0022, 0.022, 0.21, 1.6]}, "b": {"300 K": [0.043, 0.43, 4.3, 41], "600 K": [0.039, 0.39, 3.9, 38], "900 K": [0.036, 0.36, 3.6, 34]}, "c": {"300 K": [0.0047, 0.047, 0.44, 2.8], "600 K": [0.0026, 0.026, 0.25, 1.7], "900 K": [0.0017, 0.017, 0.16, 1.2]}}, "fermi_level_below_the_valence_band_top_eV": {"300 K": [-0.13, -0.07, -0.01, 0.08], "600 K": [-0.33, -0.21, -0.09, 0.06], "900 K": [-0.54, -0.36, -0.18, 0.02]}, "conductivity_mass_in_electron_masses": {"300 K": [1.5, 1.5, 1.6, 1.8], "600 K": [1.9, 1.9, 1.9, 2.0], "900 K": [2.1, 2.1, 2.1, 2.3]}, "seebeck_mass_in_electron_masses": {"300 K": [3.9, 3.9, 4.0, 4.1], "600 K": [3.6, 3.6, 3.6, 3.3], "900 K": [3.0, 3.0, 2.9, 2.7]}, "highest_power_factor_over_relaxation_time_1e10_W_per_m_K2_s": {"300 K": 21, "600 K": 35, "900 K": 40}, "doping_at_that_power_factor_per_cm3": {"300 K": 6e+20, "600 K": 8e+20, "900 K": 9e+20}, "seebeck_coefficient_at_that_power_factor_microvolt_per_K": {"300 K": 151, "600 K": 180, "900 K": 189}, "gap_of_these_bands_eV": 3.42}, "structure": {"cell": {"a": 7.554, "b": 9.118, "c": 7.071}, "sites": [["Li", "4a", 0, 0, 0], ["Sr", "4c", 0.1422, 0.25, 0.4725], ["B", "4c", 0.2135, 0.25, 0.0385], ["S", "4c", 0.023, 0.25, 0.878], ["S", "8d", 0.1969, 0.5793, 0.6321]], "relaxed_in": "r²SCAN", "starting_structure": "a measured one from the Crystallography Open Database"}, "ground_state": {"method": "r²SCAN", "program": "dft", "energy_above_hull_meV_per_atom": 0, "magnetic_order": "none"}, "notes_on_the_results": {"notes": ["The bands are r²SCAN's, corrected by a fit to HSE06's own levels at 35 k-points. Near the edges the fit misses a point that is left out of it by about 2 meV, on average.", "The bands have a gap of 3.42 eV, against a gap of 2.77 eV in r²SCAN with spin–orbit coupling.", "Within 0.3 eV of their top, the valence bands have maxima at a point near k = (0.23, 0, 0) (2 valleys), at Γ (one valley, 0.05 eV lower) and at Γ (one valley, 0.28 eV lower). Here k is in the reciprocal axes of the conventional cell. Valleys with a barrier of under 15 meV between them count as one. Where two bands cross, the interpolation can make the crossing look like a valley.", "The sums count the calculated bands' states within 1.2 eV of the band edges, with BoltzTraP2's limit on the Fermi function's argument (fd._FD_XMAX) set to 60. For the second set, our script finds the mean squared velocity at each energy in bins of 0.005 meV, on up to eight randomly shifted k-meshes.", "BoltzTraP2 interpolated the bands from 441 k-points that symmetry leaves distinct, and misses further points near the edges by about 1 meV. The crystal's lattice planes lie up to 9.1 Å apart, so each k-point near a band edge was put on a line of 16 across the zone, at right angles to those planes. As a check, the sums were repeated with lines of half as many, and with a Fourier series that is smoother from one line to the next, each time with other random shifts. That changes the given tables of Seebeck coefficients and conductivities by 3% or less, with a coefficient's size taken as at least 86 μV/K and at most 500.", "The values without an axis are for grains of all orientations side by side. It can conduct under 5% as well along a and along c as it does at best, so the coefficient there is of little use."]}, "run_times": {"this_property": ["r²SCAN+SOC single point with band energies, 3 runs (24 atoms, 24 k-points): from 17 s (bands at 5 k-points) to 69 s (bands at 76 k-points) on 16 vCPUs, summing to 1.8 min.", "Gaussian-process model of a hybrid's correction to the bands, 3 runs: 1 to 2 s each on 4 vCPUs (Intel Xeon), summing to 5 s.", "HSE06+SOC single point with band energies, 2 runs (24 atoms, 8 k-points, light settings): 56 s (bands at 12 k-points) and 2.5 min (bands at 18 k-points) on 32 vCPUs.", "r²SCAN+SOC single point with band energies, 4 runs (24 atoms, 24 k-points): from 79 s (bands at 93 k-points) to 6.7 min (bands at 94 k-points) on 16 vCPUs (Intel Xeon), summing to 14 min.", "BoltzTraP2, band interpolation and Boltzmann transport, 3 runs (24 atoms, 16 bands): from 12 s to 13 s (both of those: 441 irreducible k-points) on 4 vCPUs (AMD EPYC), summing to 37 s.", "BoltzTraP2, band interpolation and search for valleys (24 atoms, 16 bands, 72 irreducible k-points): 2 s on 4 vCPUs (AMD EPYC).", "Together these used 6.1 vCPU-hours."]}}